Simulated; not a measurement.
{"formula": "HfO2", "space_group": "Fm-3m", "property": "Seebeck coefficient against doping and temperature", "of": {"carriers": "holes"}, "method": {"name": "Boltzmann equation at a constant relaxation time, on HSE06's bands with spin–orbit coupling, as our own script fitted them to its levels and r²SCAN's", "program": "The DFT code and BoltzTraP2 26.3.1"}, "notes": ["BoltzTraP2 interpolated the bands from 215 k-points that symmetry leaves distinct, and misses further points near the edges by about 1 meV.", "Each mass is that of one parabolic band with as many holes and the same conductivity or Seebeck coefficient.", "While one sign of carrier conducts, the coefficient depends on how the relaxation time changes with energy, and not on its length. The second set of values has scattering in proportion to the density of states, which in doped crystals missed measurements by more, nearly always falling short, and sometimes had the wrong sign.", "Doping only moves the Fermi level in the static crystal's bands, which is crude at 10²¹ per cm³. Phonon drag and polarons are left out, and whether the crystal can be so doped or so heated isn't calculated.", "The remaining notes are on the crystal's structure and ground state.", "The gap in r²SCAN is typically 20 to 30% too narrow, by our tests."], "caution": "Some of these results are doubtful; see the notes after them.", "structure": {"cell": {"a": 5.058}, "sites": [["Hf", "4a", 0, 0, 0], ["O", "8c", 0.25, 0.25, 0.25]], "relaxed_in": "r²SCAN", "starting_structure": "a calculated one from the Materials Project"}, "values": {"net_doping_per_cm3": [1e+18, 1e+19, 1e+20, 1e+21], "seebeck_coefficient_microvolt_per_K": {"300 K": [622, 425, 232, 81], "600 K": [715, 517, 321, 144], "900 K": [769, 571, 374, 187]}, "seebeck_coefficient_with_scattering_by_density_of_states_microvolt_per_K": {"300 K": [572, 375, 188, 48], "600 K": [663, 465, 270, 102], "900 K": [719, 521, 325, 146]}, "conductivity_over_relaxation_time_1e18_per_ohm_m_s": {"300 K": [0.04, 0.4, 4.0, 38], "600 K": [0.039, 0.39, 3.8, 37], "900 K": [0.037, 0.37, 3.7, 37]}, "fermi_level_below_the_valence_band_top_eV": {"300 K": [-0.12, -0.06, 0.0, 0.13], "600 K": [-0.3, -0.18, -0.06, 0.11], "900 K": [-0.5, -0.32, -0.14, 0.08]}, "conductivity_mass_in_electron_masses": {"300 K": [0.71, 0.71, 0.71, 0.73], "600 K": [0.73, 0.73, 0.73, 0.75], "900 K": [0.75, 0.75, 0.75, 0.77]}, "seebeck_mass_in_electron_masses": {"300 K": [2.7, 2.7, 2.7, 2.8], "600 K": [2.8, 2.8, 2.8, 2.9], "900 K": [2.8, 2.8, 2.8, 2.9]}, "highest_power_factor_over_relaxation_time_1e10_W_per_m_K2_s": {"300 K": 27, "600 K": 78, "900 K": 130}, "doping_at_that_power_factor_per_cm3": {"300 K": 4e+20, "600 K": 1e+21, "900 K": 1e+21}, "seebeck_coefficient_at_that_power_factor_microvolt_per_K": {"300 K": 129, "600 K": 144, "900 K": 187}, "gap_of_these_bands_eV": 5.41}, "ground_state": {"method": "r²SCAN", "program": "dft", "energy_above_hull_meV_per_atom": 81, "magnetic_order": "none"}, "notes_on_the_results": {"notes": ["The bands are r²SCAN's, corrected by a fit to HSE06's own levels at 64 k-points. Near the edges the fit misses a point that is left out of it by about 1 meV, on average.", "The bands have a gap of 5.41 eV, against a gap of 4.31 eV in r²SCAN with spin–orbit coupling.", "Within 0.3 eV of their top, the valence bands have maxima at X (3 valleys). Valleys with a barrier of under 15 meV between them count as one.", "The highest power factor is sought among the dopings of 10¹⁷ to 10²¹ per cm³ that give the coefficient the carriers' own sign, and leave the Fermi level within 0.5 eV of the gap. At 600 and 900 K it is still rising at one of those limits.", "The remaining notes are on the crystal's structure and ground state.", "The crystal lies 81 meV per atom above another structure of this formula, a measured one (COD 1528988) in space group P2_1/c."], "on_the_method": {"known_error": "In our only tests with gaps over 1 eV in r²SCAN, on three oxides and TiCoSb, whose gaps reach 2.2 eV, it fell short of all 14 measured coefficients, typically by a third."}}, "run_times": {"this_property": ["r²SCAN+SOC single point with band energies, 5 runs (3 atoms, 7×7×7 k-mesh): from 6 s (bands at 16 k-points) to 10 s (bands at 96 k-points) on 4 vCPUs (AMD EPYC), summing to 38 s.", "Gaussian-process model of a hybrid's correction to the bands, 3 runs: 1 to 2 s each on 4 vCPUs (AMD EPYC), summing to 5 s.", "HSE06+SOC single point with band energies, 2 runs (3 atoms, 6×6×6 k-mesh, light settings): 17 s (bands at 28 k-points) and 21 s (bands at 20 k-points) on 16 vCPUs (AMD EPYC).", "BoltzTraP2, band interpolation and Boltzmann transport (3 atoms, 5 bands, 215 irreducible k-points): 10 s on 4 vCPUs (AMD EPYC).", "BoltzTraP2, band interpolation and search for valleys (3 atoms, 5 bands, 215 irreducible k-points): 7 s on 4 vCPUs (AMD EPYC).", "Together these used 14 vCPU-minutes."]}}